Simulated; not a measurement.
{"formula": "WMoSe4", "space_group": "P-3m1", "property": "surface energy and band edges", "of": {"face": "(0 0 0 1)", "termination": "Se, with W at 1.66 Å, Se at 3.33 Å, Se at 6.57 Å and Mo at 8.23 Å beneath it as cut"}, "method": {"name": "r²SCAN+rVV10 on a slab, with HSE06 for the band edges that are marked so", "program": "dft", "known_error": "In our tests on ten faces, ionisation energies were on average 0.4 eV off in HSE06 and 0.8 in r²SCAN, and up to 1.1 and 1.7 too low (MgO), and seven faces' affinities 0.3 and 0.4 eV off on average, and up to 0.9 and 1.2; the surface energy is untested."}, "notes": ["Layers, chains or molecules can stay where the learned potential left them, with forces under the limit, so the outer atoms' moves are unsure.", "The cut breaks no bond between nearest neighbours.", "The slab is bare and stoichiometric. A learned potential (PET-OMat) chose its cut and starting positions, from which r²SCAN+rVV10 relaxed it, with its middle held. A reconstruction may have been missed.", "The values leave out spin–orbit coupling."], "caution": "The crystal's structure or ground state is in some doubt; see the notes after the results.", "values": {"surface_energy_J_per_m2": 0.2, "cleavage_energy_meV_per_A2": 24.7, "ionisation_energy_eV": 5.08, "electron_affinity_eV": 4.09, "ionisation_energy_hse06_eV": 5.24, "electron_affinity_hse06_eV": 3.86, "gap_at_face_eV": 0.99, "tensile_surface_stress_averaged_over_directions_N_per_m": 0.0, "outer_atoms_move_out_from_slab_middle_A": {"Se": 0.0}}, "structure": {"cell": {"a": 3.303, "c": 26.241}, "sites": [["W", "2d", "1/3", "2/3", 0.1252], ["Mo", "2d", "1/3", "2/3", 0.6247], ["Se", "2d", "1/3", "2/3", 0.3121], ["Se", "2d", "1/3", "2/3", 0.4384], ["Se", "2d", "1/3", "2/3", 0.8113], ["Se", "2d", "1/3", "2/3", 0.9382]], "relaxed_in": "r²SCAN+rVV10", "starting_structure": "a calculated one from the Alexandria database", "slab": {"atoms": 24, "thickness_A": 52.5, "surface_cell": {"a": 3.3, "b": 3.3, "gamma": 120.0}}}, "ground_state": {"method": "r²SCAN+rVV10", "program": "dft", "energy_above_hull_meV_per_atom": 1, "magnetic_order": "none"}, "notes_on_the_results": {"notes": ["Another cut of this face gives 0.2 J/m².", "The remaining notes are on the crystal's structure and ground state.", "At its size, the gap in r²SCAN+rVV10 is typically 20 to 40% too narrow, by our tests, and can be under half the real one."]}, "run_times": {"this_property": ["The learned potential PET-OMat, first guess at the structure, which DFT may not use (12 atoms): 11 s on 4 vCPUs (AMD EPYC).", "The learned potential PET-OMat, screening and relaxations of candidate slabs (at most 128 atoms, 15 faces): 3.7 min on 16 vCPUs (Intel Xeon).", "r²SCAN+rVV10 relaxation in a fixed cell, 2 runs (12 atoms, 25 k-points, cell with vacuum, 3 steps): 18 to 19 s each on 4 vCPUs (Intel Xeon).", "r²SCAN+rVV10 relaxation in a fixed cell, 2 runs (24 atoms, 25 k-points, cell with vacuum, 2 steps): 6 to 14 s each on 16 vCPUs.", "r²SCAN+rVV10 single point, 7 runs: from 8 s (12 atoms, 16 k-points, cell with vacuum) to 25 s (24 atoms, 49 k-points, cell with vacuum) on 4 vCPUs (Intel Xeon), summing to 1.8 min.", "r²SCAN+rVV10 single point with band energies, 2 runs (24 atoms, 49 k-points, bands at 19 k-points, cell with vacuum): 9 to 19 s each on 16 vCPUs.", "r²SCAN+rVV10 single point with band energies, 2 runs (12 atoms, bands at 1 k-point): 10 s (64 k-points) and 14 s (49 k-points) on 4 vCPUs (Intel Xeon).", "HSE06 single point with band energies (12 atoms, 64 k-points, bands at 2 k-points): 98 s on 16 vCPUs (Intel Xeon).", "HSE06 single point, 2 runs (12 atoms, 16 k-points, cell with vacuum): 20 to 32 s each on 16 vCPUs (Intel Xeon).", "Together these used 2.1 vCPU-hours.", "These runs were for 2 cuts of its faces together."]}}